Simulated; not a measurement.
{"formula": "Y3Au4Al2", "space_group": "C2/m", "property": "orbital make-up of the electronic states", "method": {"name": "r²SCAN, with Löwdin's projections of the states", "program": "our DFT code", "known_error": "In our tests on 61 crystals, our DFT code and VASP agreed within 0.05 eV on a centre and 1 point on a share nine times in ten, but another choice of orbitals often changes a share by 10 to 60% of itself, and typically moves a centre by 0.1 eV, or by 0.3 for an early metal's d and 0.7 for a metal's p."}, "notes": ["Our DFT code projects the states on free atoms' orbitals, made orthogonal by Löwdin's method, and our own script averages over energy, so counts and shares are approximate.", "A shell's centre is the mean energy of the middle 80% of its filled states, over all its element's atoms, and its marks are the means around their 10% and 90% points. Its count includes its share of the bonds, so a formally empty shell has one too.", "Energies are from the Fermi level, and states are counted down to −12 eV, or −17 for Y 4d and Al 3p. A shell may have gaps between its marks, so its centre is a mean and needn't be a level. Weight in a distant band can pull a mark far out, and the centre too.", "Densities of states are of both spins, and are converged to about 5%, except beside narrow peaks and in dips. Those at the Fermi level are averaged over about 0.1 eV, so beside a steep edge they take in its tail.", "The rest of the states lies in shells that aren't named, such as most elements' outer s, or in no orbital, as between the atoms. Most metals' empty p shells aren't projected on, so their neighbours' counts and shares take in part of that weight.", "The d shell of Y is wide enough to take in part of the neighbours' states, so its weight in the filled states and at the Fermi level can be too high.", "These states are calculated without spin–orbit coupling, which would split Au 5d."], "structure": {"cell": {"a": 10.773, "b": 4.509, "c": 8.651, "beta": 115.03}, "sites": [["Y", "2a", 0, 0, 0], ["Y", "4i", 0.3564, 0, 0.3097], ["Au", "4i", 0.0835, 0, 0.4047], ["Au", "4i", 0.2826, 0, 0.9269], ["Al", "4i", 0.3423, 0, 0.6699]], "relaxed_in": "r²SCAN", "starting_structure": "a calculated one from the Alexandria database"}, "values": {"filled_shells": {"Y 4d": {"electrons_per_atom": 2.1, "centre_eV": -2.62, "lower_mark_eV": -6.3, "upper_mark_eV": -0.3}, "Au 5d": {"electrons_per_atom": 9.6, "centre_eV": -5.21, "lower_mark_eV": -6.2, "upper_mark_eV": -4.1}, "Al 3p": {"electrons_per_atom": 2.6, "centre_eV": -2.84, "lower_mark_eV": -6.4, "upper_mark_eV": -0.4}}, "states_at_the_fermi_level_per_eV_per_atom": 0.46, "mean_states_per_eV_per_atom_in_ranges_from_the_fermi_level": {"−1.5 to 0 eV": 0.51, "−0.3 to 0 eV": 0.54, "0 to 0.3 eV": 0.47, "0 to 1.5 eV": 0.54}, "shares_at_the_fermi_level_percent": {"Y 4d": 50, "Al 3p": 22, "Au 5d": 7, "the rest": 21}, "states_at_the_fermi_level_per_eV_per_atom_of_its_element": {"Y 4d": 0.69, "Au 5d": 0.069, "Al 3p": 0.45}}, "ground_state": {"method": "r²SCAN", "program": "our DFT code", "energy_above_hull_meV_per_atom": 10, "magnetic_order": "none"}, "notes_on_the_results": {"notes": ["Within 1.5 eV of the Fermi level the density of states, per eV and atom and averaged over about 0.1 eV, is highest (0.76) at +1.10 eV. Within 1.5 eV of the Fermi level it is lowest (0.32) at the lower end of that range."]}, "run_times": {"this_property": ["Our DFT code, r²SCAN single point with density of states (9 atoms, 9×9×9 k-mesh, 17×17×17 k-mesh for the density of states): 72 s on 16 vCPUs (AMD EPYC)."]}}